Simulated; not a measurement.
{"formula": "LaAl(BO3)2", "space_group": "R-3", "property": "refractive index and optical absorption", "method": {"name": "r²SCAN by independent particles, moved to HSE06's gap, without excitons, local fields, phonons or spin–orbit coupling", "program": "dft", "known_error": "In our tests on 54 crystals with direct gaps over 1.2 eV, it missed the refractive index measured below the gap by 3% on average, while Abbe numbers were about a quarter too high, and absorption near the edge was often only half the measured."}, "notes": ["r²SCAN misplaces the f levels of La, so the transitions from or to them are unreliable.", "The onsets share the error of HSE06's gap. In our tests on 19 crystals other than halides to which it gave over 6 eV, HSE06 missed the measured gap, mostly an edge of absorption, by 0.65 eV on average, and was usually too narrow.", "Coordinates of k are in the reciprocal axes of the conventional cell.", "The remaining notes are on the crystal's structure and ground state.", "The gap in r²SCAN is typically 20 to 30% too narrow, by our tests."], "values": {"refractive_index_at_long_wavelengths": 1.74, "electronic_permittivity": 3.02, "refractive_index_at_589_nm": 1.75, "refractive_index_at_589_nm_by_polarisation": {"across c": 1.77, "along c": 1.72}, "birefringence_at_long_wavelengths": 0.052, "birefringence_at_589_nm": 0.053, "abbe_number": 70, "onset_of_direct_absorption_at_1_per_μm_eV": 7.17, "onset_above_band_gap_eV": 0.08, "onset_of_direct_absorption_at_10_per_μm_eV": 7.41, "direct_absorption_at_589_nm_per_μm": 0, "efficiency_of_an_ideal_solar_cell_0.5_μm_thick_by_direct_absorption_percent": 0.0}, "structure": {"cell": {"a": 4.804, "c": 15.83}, "sites": [["La", "3a", 0, 0, 0], ["Al", "3b", 0, 0, 0.5], ["B", "6c", 0, 0, 0.2341], ["O", "18f", 0.0205, 0.4199, 0.9046]], "relaxed_in": "r²SCAN", "starting_structure": "a calculated one from the Alexandria database"}, "ground_state": {"method": "r²SCAN", "program": "dft", "energy_above_hull_meV_per_atom": 10, "magnetic_order": "none"}, "notes_on_the_results": {"notes": ["Every transition is moved up by 1.81 eV, which makes the least direct gap 7.15 eV, as in HSE06. The band gap in HSE06 is 7.09 eV, and without phonons nothing is absorbed between the two.", "The transition across r²SCAN's least direct gap, at a point near k = (0.02, 0.11, 1.11), is forbidden or nearly so: its Kane energy 2|p|²/m is under 0.01 eV. No transition at that point up to 3.0 eV higher has a mean Kane energy of 1 eV.", "Some polarisation reaches 1 per μm at 7.16 eV, and at 7.36 eV all of them do, a spread of 0.20 eV. By axis, it is first reached at 7.16 eV across c and 7.36 eV along c. In between, the strongest absorption falls back to 1.8 per μm, at 7.26 eV.", "Up to 14 eV, the mean ε₂, smoothed, has peaks of 1.3 at 7.8 eV, 2.8 at 9.5 eV, 5.2 at 11.9 eV and 2.9 at 13.4 eV."]}, "run_times": {"this_property": ["HSE06 single point with band energies (10 atoms, 4×4×4 k-mesh, bands at 2 k-points): 12 s on 16 vCPUs (AMD EPYC).", "r²SCAN single point with independent-particle optics, 2 runs (10 atoms, 196 k-points): 11 s (1 k-point for the optics, 30 empty bands) and 84 s (38 empty bands) on 4 vCPUs (AMD EPYC).", "Together these used 9.5 vCPU-minutes."]}}